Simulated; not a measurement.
{"formula": "ScNbO4", "space_group": "P2/c", "property": "orbital make-up of the electronic states", "method": {"name": "r²SCAN, with Löwdin's projections of the states", "program": "our DFT code", "known_error": "In our tests on 61 crystals, our DFT code and VASP agreed within 0.05 eV on a centre and 1 point on a share nine times in ten, but another choice of orbitals often changes a share by 10 to 60% of itself, and typically moves a centre by 0.1 eV, or by 0.3 for an early metal's d and 0.7 for a metal's p."}, "notes": ["Our DFT code projects the states on free atoms' orbitals, made orthogonal by Löwdin's method, and our own script averages over energy, so counts and shares are approximate.", "A shell's centre is the mean energy of the middle 80% of its filled states, over all its element's atoms, and its marks are the means around their 10% and 90% points. Its count includes its share of the bonds, so a formally empty shell has one too.", "What a shell has below the lowest energy that is counted, as in the 2s bands of N, O and F, is left out, so its count can be short.", "Energies are from the valence-band top, and states are counted down to −12 eV. A shell may have gaps between its marks, so its centre is a mean and needn't be a level. Weight in a distant band can pull a mark far out, and the centre too.", "The shares of the highest filled and the lowest empty state are means over any states that are degenerate with them. Those within 0.3 eV can differ, since a flatter band nearby can outweigh that state.", "The rest of the states lies in shells that aren't named, such as most elements' outer s, or in no orbital, as between the atoms. Most metals' empty p shells aren't projected on, so their neighbours' counts and shares take in part of that weight.", "The d shell of Sc is wide enough to take in part of the neighbours' states, so its weight in the filled states can be too high.", "The remaining notes are on the crystal's structure and ground state.", "In a wide-gap oxide of Ti, V, Nb, Ta, Mo or W, the gap in r²SCAN is typically 0 to 15% below the measured edge of absorption, by our tests."], "values": {"filled_shells": {"Sc 3d": {"electrons_per_atom": 1.1, "centre_eV": -2.6, "lower_mark_eV": -4.2, "upper_mark_eV": -0.9}, "Nb 4d": {"electrons_per_atom": 2.5, "centre_eV": -3.45, "lower_mark_eV": -4.4, "upper_mark_eV": -1.5}, "O 2p": {"electrons_per_atom": 4.9, "centre_eV": -2.03, "lower_mark_eV": -4.1, "upper_mark_eV": -0.4}}, "shares_within_0.3_eV_of_the_valence_band_top_percent": {"O 2p": 96, "Sc 3d": 2, "Nb 4d": 1, "the rest": 1}, "shares_within_0.3_eV_of_the_conduction_band_bottom_percent": {"Nb 4d": 69, "Sc 3d": 16, "O 2p": 11, "the rest": 4}, "shares_of_the_highest_filled_state_percent": {"O 2p": 96, "Nb 4d": 1, "Sc 3d": 1, "the rest": 1}, "shares_of_the_lowest_empty_state_percent": {"Nb 4d": 76, "Sc 3d": 16, "O 2p": 6, "the rest": 2}}, "structure": {"cell": {"a": 4.822, "b": 5.688, "c": 5.092, "beta": 91.07}, "sites": [["Sc", "2e", 0, 0.1824, 0.25], ["Nb", "2f", 0.5, 0.6839, 0.25], ["O", "4g", 0.2361, 0.1144, 0.5927], ["O", "4g", 0.2815, 0.3938, 0.0622]], "relaxed_in": "r²SCAN", "starting_structure": "a calculated one from the Materials Project"}, "ground_state": {"method": "r²SCAN", "program": "our DFT code", "energy_above_hull_meV_per_atom": 0, "magnetic_order": "none"}, "run_times": {"this_property": ["Our DFT code, r²SCAN single point with density of states (12 atoms, 5×5×5 k-mesh, 1,320-point k-mesh for the density of states): 43 s on 16 vCPUs (Intel Xeon)."]}}